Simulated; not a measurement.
{"formula": "Ba3In2P4", "space_group": "C2/c", "property": "band gap under pressure", "method": {"name": "r²SCAN+rVV10, from cells of slightly less and more volume with the shape and atoms relaxed, at 0 K", "program": "dft", "known_error": "In our tests of r²SCAN on nine mostly stiff crystals without moments, the gap's dE/d ln V was on average 1.0 eV from the measured one and its dE/dP 7 meV per GPa, though a soft crystal's error per GPa can be many times that."}, "notes": ["The remaining notes are on the crystal's structure and ground state.", "The gap in r²SCAN+rVV10 is typically 20 to 30% too narrow, by our tests."], "caution": "Some of these results are doubtful; see the notes after them.", "structure": {"cell": {"a": 14.012, "b": 10.871, "c": 7.07, "beta": 90.14}, "sites": [["Ba", "4e", 0, 0.0989, 0.25], ["Ba", "8f", 0.1225, 0.3705, 0.5438], ["In", "8f", 0.2037, 0.1224, 0.9158], ["P", "8f", 0.1162, 0.3253, 0.027], ["P", "8f", 0.1581, 0.0854, 0.568]], "relaxed_in": "r²SCAN+rVV10", "starting_structure": "a calculated one from the Materials Project"}, "values": {"gap_slope_with_pressure_meV_per_GPa": -14.2, "gap_slope_with_log_volume_eV": 0.64, "least_direct_gap_slope_with_log_volume_eV": null, "hydrostatic_bulk_modulus_GPa": 45.3}, "ground_state": {"method": "r²SCAN+rVV10", "program": "dft", "energy_above_hull_meV_per_atom": 0, "band_gap_eV": 1.48, "magnetic_order": "none"}, "notes_on_the_results": {"notes": ["With 2% less and more volume (steps of 0.02 in ln V), and the shape and atoms relaxed, the pressure changes by +0.94 and −0.87 GPa, which is a bulk modulus of 45.3 GPa. Each 1% of volume changes a by 0.27%, b by 0.26% and c by 0.47%, and the angles too.", "The r²SCAN+rVV10 gap changes by −15 meV when squeezed and by +10 meV when stretched, so dE/d ln V is 0.64 eV and dE/dP is −14.2 meV per GPa.", "The least direct gap changes by −14 meV when squeezed and by +6 meV when stretched. Those make no single slope. The squeezed side alone gives a dE/d ln V of 0.71 eV and the stretched side 0.30, and neither counts as a result.", "A slope of under 1 eV in the volume is within the method's error, so even its sign is unsure.", "The remaining notes are on the crystal's structure and ground state.", "Learned potentials relaxed some other structures of this formula and put them higher, and DFT didn't calculate them, so one may still be lower."]}, "run_times": {"this_property": ["r²SCAN+rVV10 relaxation in a fixed cell, 9 runs (18 atoms, 90 k-points): from 17 s (3 steps) to 31 s (4 steps) on 16 vCPUs (AMD EPYC), summing to 3.3 min.", "r²SCAN+rVV10 single point with band energies, 3 runs (18 atoms, 24 k-points): from 8 s (bands at 25 k-points) to 12 s (bands at 36 k-points) on 16 vCPUs (AMD EPYC), summing to 31 s.", "Together these used 61 vCPU-minutes."]}}